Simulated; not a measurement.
{"formula": "Ga7AlP8", "space_group": "F-43m", "property": "point defect", "of": {"defect": "Ga vacancy", "site": ["Ga", "4a", 0, 0, 0]}, "method": {"name": "HSE06 supercell at one k-point, with the atoms held where r²SCAN left them after a search in PBEsol, and corrected for its size", "program": "VASP 6.6.1, with our DFT code for the band gap and the permittivities, and pydefect 0.10.1 for the correction", "known_error": "This sort of defect wasn't checked systematically, but donors' levels deeper than 0.1 eV were 0.3 eV from measured ones on average, and anion vacancies' 0.5 eV."}, "notes": ["At a charge of −1 or above, the vacancy's holes can bond the anions around it in many ways. So further starting structures brought those anions together, or moved one towards the empty site. The most promising new structures, if any, were also relaxed in r²SCAN, and count where it finds them clearly lower. A still lower one isn't ruled out.", "The remaining notes are on the crystal's structure and ground state.", "The gap in r²SCAN is typically 20 to 30% too narrow, by our tests."], "caution": "Some of these results are doubtful; see the notes after them.", "structure": {"cell": {"a": 10.912}, "sites": [["Ga", "4a", 0, 0, 0], ["Ga", "24g", 0.0001, 0.25, 0.25], ["Al", "4b", 0.5, 0.5, 0.5], ["P", "16e", 0.375, 0.375, 0.375], ["P", "16e", 0.875, 0.875, 0.875]], "relaxed_in": "r²SCAN", "starting_structure": "an ordered model of a disordered alloy, made by putting other elements into a structure from the Materials Project or the Crystallography Open Database and relaxing it with the learned potential PET-OMat"}, "values": {"host_band_gap_eV": 2.27, "stable_charges": null, "transition_levels": [{"charges": "+3/+1", "above_valence_band_eV": 0.63, "below_conduction_band_eV": 1.64}, {"charges": "+1/-1", "above_valence_band_eV": null, "below_conduction_band_eV": null}, {"charges": "-1/-2", "above_valence_band_eV": 1.04, "below_conduction_band_eV": 1.23}, {"charges": "-2/-3", "above_valence_band_eV": 1.27, "below_conduction_band_eV": 1.0}]}, "ground_state": {"method": "r²SCAN", "program": "our DFT code", "energy_above_hull_meV_per_atom": 2, "magnetic_order": "none"}, "notes_on_the_results": {"notes": ["Charges from +3 to −3 were calculated, in a supercell of 64 atoms whose images lie 10.9 Å apart. There, at one mean-value k-point, away from Γ, VASP relaxed about 26 defect structures with PBEsol, and then, with r²SCAN, the best at each charge that the defect held. A relaxation stops, often at its first step in the second functional, once it is predicted to gain under 4 meV more in the first or 8 meV in the second, and that gain is counted. One that runs out of steps may have up to 50 meV left. The size correction (after Kumagai and Oba) uses a static permittivity of 11.2. Of two sites it is on the one that is lowest at a charge of −3, by 0.04 eV in PBEsol. Its other charges were started only there, and on another site its levels may differ.", "VASP then ran HSE06 on seven of the defect's structures and on the perfect cell, with the atoms held. Those are the states that were stable in r²SCAN or might become so, and the hybrid hasn't tested any other charge. The valence-band top is the perfect cell's highest level, moved by r²SCAN's step from its k-point to the true top, and the gap of 2.3 eV is HSE06's by our DFT code.", "The level (+3/+1) lies 0.63 eV above the valence-band top and 1.64 eV below the conduction-band bottom. It takes more than one electron at once, but a charge between may be stable, so a negative U isn't shown. (−1/−2) lies 1.04 eV above the valence-band top and 1.23 eV below the conduction-band bottom. (−2/−3) lies 1.27 eV above the valence-band top and 1.00 eV below the conduction-band bottom.", "At a charge of −3, its 4 nearest P (at first 2.36 Å away) move about 0.2 Å inwards. At a charge of −2, with one unpaired electron and 47% of the atoms' spin on one P, its 4 nearest P (at first 2.36 Å away) move by up to 0.3 Å inwards. At a charge of −1, with two unpaired electrons and 66% of the atoms' spin on three P, its 4 nearest P (at first 2.36 Å away) move about 0.1 Å inwards. At a charge of +1, one P atom nearby moves 2.4 Å, into the empty site, and then has 3 P at 2.24 to 2.27 Å. At a charge of +3, one P atom nearby moves 2.3 Å, into the empty site, and then has 3 P at 2.26 Å.", "Where this defect's charge is +3, an atom has left its site, or a carrier lies some way off, so the defect has no clear centre. The size correction's point charge is then put at whichever of several places, among the defect's parts, makes the correction largest. One point charge describes so extended a defect only roughly, so that energy and its levels are less sure.", "Each charge's spin was chosen at a k-point that splits degenerate levels, and in PBEsol unless another came close there, so a higher one may be the true one. At a charge of +1 and +3 it has in effect become P on Ga's site beside a vacancy of P. No barrier to that change was calculated, so a plain vacancy may persist, with other levels. Only the nearest neighbours are listed, so longer bonds may be left out.", "The charge −2 is stable by only 0.11 eV, which is within this method's error, so it may not be stable at all.", "Separate calculations, on this crystal or similar ones, suggest that, at a charge of +3 or +1, the vacancy may have a lower structure than this search found. So the values that this is estimated to change most aren't given, and others may be off by some tenths of an eV. The other values and notes are for the structures that were found, which may persist behind a barrier that wasn't calculated."]}, "run_times": {"this_property": ["Our DFT code, r²SCAN single point (16 atoms, 3×3×3 k-mesh): 6 s on 4 vCPUs (AMD EPYC).", "Our DFT code, HSE06 single point with band energies (16 atoms, 3×3×3 k-mesh, bands at 2 k-points): 29 s on 16 vCPUs (AMD EPYC).", "Our DFT code, r²SCAN single point with band energies (16 atoms, 4×4×4 k-mesh, bands at 4 k-points): 12 s on 4 vCPUs (AMD EPYC).", "Our DFT code, r²SCAN DFPT Γ-point phonons, permittivity and Born charges with their ground state (16 atoms, 4×4×4 k-mesh, further k-points of its own for the field's response): 49 s on 16 vCPUs (AMD EPYC).", "pydefect, finite-size charge corrections, 37 runs: 2 to 4 s each on 4 vCPUs, summing to 92 s.", "Its runs, timed or not, include those on the perfect crystal, and the semilocal search for the defect's structures."]}}